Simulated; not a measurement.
{"formula": "HfW2O8", "space_group": "P2_13", "property": "electronic permittivity and Born charges", "method": {"name": "HSE06 perturbation theory, with the ions held, on the structure from r²SCAN", "program": "dft", "known_error": "In our tests of HSE06 on 19 crystals without moments, the electronic permittivity was typically 2% from the measured one, and at worst 35% too low."}, "notes": ["The indices and the reflectance, at normal incidence, hold well below the gap and above the vibrations, and the polarisability is by Clausius and Mossotti's relation.", "Tensors have x along a and y in the plane of a and b, and a Born tensor is that of the atom at its site's listed position, with a row for each direction of the field. An element's sites are numbered in the structure's order.", "The structure's stability wasn't tested in HSE06.", "The values leave out spin–orbit coupling.", "The remaining notes are on the crystal's structure and ground state.", "In a wide-gap oxide of Ti, V, Nb, Ta, Mo or W, the gap in r²SCAN is typically 0 to 15% below the measured edge of absorption, by our tests."], "values": {"electronic_permittivity": 3.12, "refractive_index": 1.77, "principal_refractive_indices": [1.766, 1.766, 1.766], "birefringence": 0.0, "reflectance_below_the_gap": 0.077, "electronic_polarisability_Å3_per_formula_unit": 19.0, "electronic_permittivity_tensor": [[3.12, 0, 0], [0, 3.12, 0], [0, 0, 3.12]], "born_charges_e": [{"site": "Hf", "mean": 6.92, "tensor": [[6.92, -0.07, -0.37], [-0.37, 6.92, -0.07], [-0.07, -0.37, 6.92]]}, {"site": "W1", "mean": 5.14, "tensor": [[5.14, -0.13, -0.02], [-0.02, 5.14, -0.13], [-0.13, -0.02, 5.14]]}, {"site": "W2", "mean": 4.59, "tensor": [[4.59, -0.28, -0.45], [-0.45, 4.59, -0.28], [-0.28, -0.45, 4.59]]}, {"site": "O1", "mean": -1.25, "tensor": [[-1.25, -0.53, -0.52], [-0.52, -1.25, -0.53], [-0.53, -0.52, -1.25]]}, {"site": "O2", "mean": -1.58, "tensor": [[-1.58, -1.0, -0.98], [-0.98, -1.58, -1.0], [-1.0, -0.98, -1.58]]}, {"site": "O3", "mean": -2.21, "tensor": [[-4.6, 0.96, 0.95], [0.95, -1.03, -0.16], [0.84, -0.13, -1.0]]}, {"site": "O4", "mean": -2.4, "tensor": [[-3.91, 1.39, -1.39], [1.41, -1.65, 0.89], [-1.42, 0.91, -1.64]]}]}, "structure": {"cell": {"a": 9.171}, "sites": [["Hf", "4a", 0.2515, 0.2515, 0.2515], ["W", "4a", 0.5912, 0.5912, 0.5912], ["W", "4a", 0.8509, 0.8509, 0.8509], ["O", "4a", 0.4834, 0.4834, 0.4834], ["O", "4a", 0.7418, 0.7418, 0.7418], ["O", "12b", 0.038, 0.8069, 0.8179], ["O", "12b", 0.0446, 0.3028, 0.1879]], "relaxed_in": "r²SCAN", "starting_structure": "a calculated one from the Materials Project"}, "ground_state": {"method": "r²SCAN", "program": "dft", "energy_above_hull_meV_per_atom": 40, "magnetic_order": "none"}, "run_times": {"this_property": ["HSE06 single point (44 atoms, 4 k-points): 76 s on 16 vCPUs (AMD EPYC).", "HSE06 DFPT permittivity and Born charges with their ground state (44 atoms, 4 k-points): 6.4 min on 16 vCPUs (AMD EPYC).", "Together these used 2.0 vCPU-hours."]}}